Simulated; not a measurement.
{"step": "MoCp2Cl2* + O* → MoCpCl2* + cyclo[CH(O)CHCHCHCH]*", "covered_by": "O*, 16 in the cell, or 9.1 a nm²", "abbreviations": {"Cp": "cyclopentadienyl, C5H5"}, "face": "Mo(110)", "about": "Part of a network of reactions for the thermal atomic layer deposition of Mo on itself. The slab was cut from the crystal at rev-vdW-DF2's lattice (a = 3.149 Å), and is 6.7 Å thick, with its lowest 50% of atoms held. In rev-vdW-DF2's tests of this slab with Cl, CO and an adatom, a finer k-mesh than the energies' moved an energy of adsorption by up to 0.03 eV (1.5%), a wider cell (where the site was the same) by 0.02 eV (0.8%), and more held layers by 0.02 eV (0.9%), where the percentages are of those energies' mean size. ", "method": "Plane-wave PAW DFT in our DFT code. rev-vdW-DF2 made the structures and vibrations, from starts that learned potentials proposed, and r²SCAN+rVV10, optB88-vdW and RPBE are single points on those structures. optB88-vdW is close kin to rev-vdW-DF2, so their agreement shows little. RPBE has no dispersion, so it binds large fragments too weakly, to the slab and to each other. A star marks what is adsorbed. Energies are electronic, with no zero-point energy unless they say so. PET-MAD ran with D3 dispersion. The slab is Mo100, with its lowest 50 atoms held, in a cell of 1.75 nm² by 27.5 Å, with a dipole correction. Its k-mesh is 2×2 shifted for structures and 3×3 for energies, which are extrapolated from a Gaussian smearing of 0.2 eV. Each energy had a search for lower electronic states. rev-vdW-DF2's also tested for a magnet, and the other methods have spin only where it found one. In a bond or a structure the slab's atoms are marked (s) and the layer's (l), and z is from the slab's highest atom under the layer alone. Atoms count as bonded within 1.22 times the sum of their covalent radii plus 0.1 Å, and hollows of different stacking aren't told apart. Wavenumbers are with the slab held still, so by the reduced mass the stretch of a bond to one of its atoms is too low, by up to about half where that atom is much the lighter. The layer is held still too, so the stretch of a heavy atom's bond to one of its light atoms can be several times too low. The layer's copies are spectators, and whatever the equation names is added to them. Every structure has that same count, which stay whole on the slab but are arranged anew, and its energy is taken against the layer alone, as its own search arranged it, which needn't be the lowest way. What is added can squeeze the spectators into the rest of a small cell, which can cost more than on a wide face at this coverage. Only a metal atom that is added, bare or in a complex, may bond to spectators, and not if one of its ligands is their like. Any other bond to one counts as another species, and so as another step. Whether such a layer would form, or last at a process's temperature, isn't tested here. Each reactant and product is at its lowest found, in a cell of its own with the whole layer. But MoCp2Cl2* was sought by landing the free molecule, so a lower form may lie behind a barrier. A path may pass through such a form, and the values still count from the given one.", "the_layer_alone_in_rev-vdW-DF2": {"copies_by_their_bonds": {"O to 3 Mo": 15, "O to 4 Mo": 1}}, "search": "The learned potential PET-MAD began 64 scans, and refined the lowest. Another search began from a low pose of MoCp2Cl2* that DFT had relaxed. DFT tried only the lowest few paths, and a lower one may exist. Moves between sites, of the spectators too, are taken to be faster than the step.", "known_errors": ["Against 15 barriers of small molecules on Ru, Rh, Ir and NiAl, derived from measurements (three are those of functionals that match molecular beams, one of them RPBE), the mean absolute error was 0.41 eV (46% of the mean size) in rev-vdW-DF2, 0.50 (55%) in r²SCAN+rVV10, 0.35 (39%) in optB88-vdW and 0.16 (18%) in RPBE. On average rev-vdW-DF2 put the 7 from the gas 0.56 eV (77%) too low, the 5 splittings on the surface 0.29 eV (31%) too low and the 3 recombinations 0.28 eV (22%) too high. In rev-vdW-DF2, 29 differences between them of over 0.2 eV (0.87 on average) were 58% off, and 86% had the right sign. So rev-vdW-DF2 missed our pass mark (0.2 eV and 25%, with differences under 50% off and 85% right in sign). RPBE met it. Trends between faces are barely tested. No measured case had a halogen, a precursor or a large ligand, or was on Mo or a silicide.", "In all 26 whole reactions that were checked against tabulated enthalpies (of metal halides, carbonyls and RuO₄), all four methods put the way from the gaseous precursor to the film too far uphill, by a mean 1.6 to 1.9 eV a molecule (47% to 57% of the mean size). Their spread doesn't show this error, and how it's shared among the steps is unknown.", "That check is of clean faces. Among spectators only two values were checked, water's binding among O on Ru and CO's barrier to burning among O on Rh (with 0.44 of a layer, against the measured 0.5), and the mean absolute error was 0.18 eV (20% of the mean size) in rev-vdW-DF2, 0.33 (37%) in r²SCAN+rVV10, 0.18 (21%) in optB88-vdW and 0.27 (30%) in RPBE. These are too few for a pass.", "A lower arrangement may exist. A fragment that is no step's reactant has seldom had such a start.", "Of 161 random states and tops on covered faces, a search twice as long from another seed found one lower by over 0.1 eV for 29 (18%), by 1.12 eV at most, and only a higher one for 25. It found one for 1 of the 2 that had none.", "In 14 random cases with no spin in the narrower cells, VASP's r²SCAN+rVV10 gave the saddles' heights over their two ends within 0.008 eV of this program's on average (1.0% of their mean size), and 0.04 eV at worst."], "outcome": "On the lowest proposed path DFT couldn't converge this step's saddle, so the barrier is only an estimate, which may be too high or too low. The top is no stationary point: DFT relaxed it with its reacting coordinates held where PET-MAD's path was highest, and with springs on any other bond within the adsorbate that was about to part. ", "in_rev-vdW-DF2": {"apart": {"MoCp2Cl2*": "Cl to 2 Mo (×2)", "O*": "O to 3 Mo"}, "at_the_top": {"bonds_to_the_slab_Å": {"Mo1–Mo(s)": [2.77, 2.82, 2.95], "C12–Mo(s)": [2.36], "C18–Mo(s)": [2.54], "C20–Mo(s)": [2.4, 2.55, 2.65], "Cl22–Mo(s)": [2.45, 2.81, 2.98], "Cl23–Mo(s)": [2.48], "O24–Mo(s)": [2.02, 2.02, 2.05]}, "own_bonds_Å": {"Mo1–C2": 2.37, "Mo1–C4": 2.34, "C2–C4": 1.44, "Mo1–C6": 2.35, "C4–C6": 1.42, "Mo1–C8": 2.34, "C6–C8": 1.43, "Mo1–C10": 2.37, "C2–C10": 1.41, "C8–C10": 1.43, "C12–C14": 1.41, "C14–C16": 1.4, "C16–C18": 1.42, "C12–C20": 1.45, "C18–C20": 1.47, "Mo1–Cl22": 2.51, "Mo1–Cl23": 2.41}, "bader_charge_e": -1.59, "bader_charges_e": {"Mo1": 0.94, "C2": -0.11, "C4": -0.13, "C6": -0.08, "C8": -0.14, "C10": -0.11, "C12": -0.12, "C14": 0.03, "C16": -0.01, "C18": -0.18, "C20": -0.34, "Cl22": -0.57, "Cl23": -0.56, "O24": -1.01}, "work_function_eV": {"the_layer_alone": 5.62, "with_it": 4.75}, "wavenumbers_cm-1": "54i 46 53 73 84 105 123 127 134 147 167 181 196 204 224 257 276 279 304 313 325 348 454 544 568 573 575 605 636 659 772 802 811 812 817 819 837 847 886 897 914 933 957 990 1007 1015 1043 1049 1051 1054 1089 1115 1170 1241 1266 1320 1354 1357 1400 1403 1411 1426 2906 3022 3070 3119 3131 3136 3137 3144 3152 3204", "to_the_nearest_spectators_Å": ["H21–O(l) 2.07", "H21–O(l) 2.43", "O24–O(l) 2.75"]}}, "notes": ["MoCp2Cl2* is bound differently on the clean face (Mo to 1 Mo; C to 2 Mo (×2); C to 1 Mo (×3); H to 1 Mo; Cl to 2 Mo; Cl to 1 Mo), so the two faces' values are of unlike states.", "Some of the clean face's values are from a cell of another width.", "The clean face's top is no saddle.", "The two faces' tops are bound in unlike ways, so their difference includes a change of path."], "doubts": ["Some of these results are doubtful; see the notes after them."], "notes_on_the_results": {"doubts": ["In rev-vdW-DF2 1 of 5 starts of MoCp2Cl2* on the clean face didn't stay as they were. The lowest of those became Mo(cyclo[CCHCHCHCH])CpCl* + Cl* + H*, 3.15 eV below the given state, which may be short-lived.", "On PET-MAD 28 of 64 starts of MoCp2Cl2* on the clean face broke up, so it may split as it lands. Its state is only the lowest that stayed whole.", "Another path has a saddle in rev-vdW-DF2, at +1.06 eV from this top."]}, "run_times": ["a search for a fragment's layers with the learned potential PET-MAD (137 atoms): 3,365 s on 16 vCPUs (AMD EPYC).", "anneals by molecular dynamics, and relaxations with a learned potential, and not DFT (116 atoms): 121 s on one shared H100.", "relaxations with a learned potential, and not DFT (116 atoms): 2 s on one shared H100.", "rev-vdW-DF2 relaxation of a slab in our DFT code, 4 runs (116 atoms): 97 to 156 s each on 16 vCPUs (AMD EPYC).", "rev-vdW-DF2 single point on a slab in our DFT code, with a search for lower electronic states, 2 runs (116 atoms): 69 to 389 s each on 16 vCPUs (AMD EPYC).", "a search for a fragment's poses with the learned potential PET-MAD (123 atoms): 696 s on 16 vCPUs (AMD EPYC).", "a search for a step's saddles with the learned potential PET-MAD, 4 runs (124 to 140 atoms): 6,003 to 6,622 s each on 16 vCPUs (AMD EPYC, Intel Xeon).", "a search for a fragment's poses among spectators with the learned potential PET-MAD (139 atoms): 577 s on 16 vCPUs (AMD EPYC).", "rev-vdW-DF2 search for a saddle and its ends in our DFT code, with the learned potential PET-MAD choosing the steps, 2 runs (140 atoms): 3,347 to 11,257 s each on 16 vCPUs (AMD EPYC, Intel Xeon).", "a run of our DFT code that needed more memory, 2 runs (116 to 140 atoms): 295 to 339 s each on 16 vCPUs (AMD EPYC, Intel Xeon).", "rev-vdW-DF2 single point on a slab in our DFT code, with a search for lower electronic states, 2 runs (116 to 140 atoms): 346 to 422 s each on 32 vCPUs (AMD EPYC).", "r²SCAN+rVV10 single point on a slab in our DFT code, with a search for lower electronic states, 2 runs (116 to 140 atoms): 479 to 713 s each on 16 vCPUs (AMD EPYC, Intel Xeon).", "optB88-vdW single point on a slab in our DFT code, with a search for lower electronic states, 2 runs (116 to 140 atoms): 127 to 207 s each on 16 vCPUs (AMD EPYC, Intel Xeon).", "RPBE single point on a slab in our DFT code, with a search for lower electronic states, 2 runs (116 to 140 atoms): 114 to 172 s each on 16 vCPUs (AMD EPYC, Intel Xeon).", "rev-vdW-DF2 force constants of an adsorbate by finite differences in our DFT code, 4 runs (140 atoms): 2,263 to 3,463 s each on 16 vCPUs (Intel Xeon)."]}